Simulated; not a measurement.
{"material": "Fm-3m TiN(100) on Pm-3m TmAu(110)", "family": "joints between two conductors", "design": {"substrate": "TmAu", "film": "TiN", "fit": 1}, "method": "One abrupt interface between two stoichiometric slabs in vacuum, at 0 K, with the film strained to the substrate. Each crystal was relaxed beforehand in r²SCAN+rVV10 in VASP. The learned potential PET-MAD ranked its faces and endings, and with D3 chose the arrangement, and but for a ferromagnet set the film's thinning and inner displacements and each slab's far face, which DFT holds as they are. r²SCAN+rVV10 in our DFT code (PAW, 480 eV, dipole correction) relaxed up to 6 Å on each side of the interface, and the same atoms of each slab alone, for up to three pairs of endings. The values are those of the pair with the highest work of separation less what its two cuts cost in the potential.", "check_against_measurements": {"summary": "The works were compared with published values for 30 pairs. The 6 pairs of solid elements, whose values rest on estimated surface energies, were 0.27 J/m² off (root mean square), but the 24 of a metal on a carbide, nitride or boride, mostly measured as liquid drops and then raised by 28% (the median by which the solid metals' calculated surface energies exceed their liquids' measured surface tensions), were 1.3 J/m² too high on average, and their differences hardly beat predicting none (1.15 against 1.26 J/m²). The work functions of 41 faces, nearly all of elements, were 0.31 eV off, and 0.11 eV too low on average. Works between other compounds, and the distance, are unchecked. About a fifth of the library was added after this comparison: most of its magnets, ordered alloys and semimetals, every crystal of over 24 atoms, and those with Pr, Nd or a noble gas.", "properties": {"work of separation": {"bar": "missed, with an error in a change of 1.18 J/m², against a bar of 0.45 and 1.44 for predicting no change", "least_change_taken_as_resolved": "1.45 J/m²"}, "contact potential": {"bar": "missed, with an error in a change of 0.41 eV, against a bar of 0.30 and 0.82 for predicting no change", "least_change_taken_as_resolved": "0.45 eV"}}}, "known_limit": "Where our DFT code holds a lanthanide's 4f shell in the core, it uses pslibrary's PAW files with an added f projector. That projector was set by agreement with VASP, so a repeat in VASP isn't wholly independent.", "warnings": ["The 4f electrons of Tm are held in the core, as for a trivalent atom.", "Nothing tests whether the two crystals would react, or whether this interface could be grown. Other faces, endings or oxygen contents can give very different values."], "substrate": {"formula": "TmAu", "space_group": "Pm-3m", "lattice_lengths_A": [3.51, 3.51, 3.51], "face": "(110)", "cells_in_the_ending": 1, "outer_planes_before_relaxing": "TmAu, TmAu at 2.5 Å", "bare_work_function_eV": 3.62}, "film": {"formula": "TiN", "space_group": "Fm-3m", "lattice_lengths_A": [4.233, 4.233, 4.233], "face": "(100)", "cells_in_the_ending": 1, "outer_planes_before_relaxing": "TiN, TiN at 2.1 Å", "bare_work_function_eV": 2.83}, "fit": "6 cells of TiN(100) on 3 of TmAu(110), with [011] along [1-11], in 52.3 Å² and 102 atoms; the film is strained by +1.6% and −4.3% in the plane and +0.6% along its normal", "values": {"work_of_separation_J_per_m2": 1.75, "shortest_distance_across_A": 2.35, "contact_potential_eV": -0.79}, "standard_errors": {}, "definitions": {"work_of_separation_J_per_m2": "The energy to part the interface into two relaxed slabs, with the film still strained.", "shortest_distance_across_A": "The shortest distance between an atom of the substrate and one of the film.", "contact_potential_eV": "The film's work function less the substrate's, on the bare faces that join."}, "search": ["the learned potential PET-MAD, with D3's dispersion, relaxed 32 placings, and has a work of separation of 1.68 J/m² for this one", "TmAu ends, before relaxing and in one cell of its face, in TmAu, TmAu at 2.5 Å", "TiN ends, before relaxing and in one cell of its face, in TiN, TiN at 2.1 Å", "the potential has no spin, and was given Y in place of Tm"], "other_endings": [], "bonding": "shortest distance across 2.35 Å (N–Tm, the film's atom first); contacts within 1.17 times their covalent radii and 0.7 Å of both atoms' shortest: N–Tm 7.7 per nm² at 2.35–2.97 Å, Ti–Tm 3.8 per nm² at 3.02 Å, Ti–Au 11.5 per nm² at 3.14–3.30 Å", "structure": {"cell_A": [[3.51, 4.963, 0.0], [-7.019, 4.963, 0.0], [0.0, 0.0, 38.4]], "symbols": "Tm Au Tm Au Tm Au Tm Au Tm Au Tm Au Tm Au Tm Au Tm Au Tm Au Tm Au Tm Au Tm Au Tm Au Tm Au Ti N Ti N Ti N Ti N Ti N Ti N Ti N Ti N Ti N Ti N Ti N Ti N Ti N Ti N Ti N Ti N Ti N Ti N Ti N Ti N Ti N Ti N Ti N Ti N Ti N Ti N Ti N Ti N Ti N Ti N Ti N Ti N Ti N Ti N Ti N Ti N", "substrate_atoms": 30, "positions_from_the_learned_potential_A": [[-3.51, 4.96, 7.4], [-1.76, 7.44, 7.71], [-3.51, 7.44, 10.1], [-1.76, 4.96, 9.9], [-3.51, 4.96, 12.64], [-1.75, 7.44, 12.64], [-3.57, 7.46, 15.26], [-1.77, 5.03, 15.13], [-3.5, 4.9, 17.78], [-1.74, 7.4, 17.54], [3.51, 4.96, 7.4], [1.75, 2.48, 7.71], [-0.0, 2.48, 10.1], [-5.26, 4.96, 9.9], [0.0, 0.0, 12.64], [1.75, 2.48, 12.64], [-0.0, 2.5, 15.21], [-5.26, 4.89, 15.1], [0.21, 0.3, 17.77], [-4.88, 7.62, 17.87], [-0.0, 4.96, 7.4], [-1.76, 2.48, 7.71], [-0.0, 7.44, 10.1], [1.75, 4.96, 9.9], [0.0, 4.96, 12.64], [-1.75, 2.48, 12.64], [0.04, 7.41, 15.23], [1.77, 4.97, 15.19], [-0.08, 4.7, 17.78], [-1.99, 2.32, 17.8], [-2.55, 6.24, 30.8], [-4.6, 5.83, 31.0], [-4.6, 5.82, 28.79], [-2.55, 6.24, 28.81], [-2.55, 6.24, 26.7], [-4.6, 5.82, 26.67], [-4.6, 5.83, 24.55], [-2.55, 6.24, 24.57], [-2.55, 6.24, 22.43], [-4.61, 5.82, 22.46], [-4.63, 5.86, 20.44], [-2.58, 6.2, 20.26], [-0.21, 4.58, 30.8], [-2.26, 4.17, 31.0], [-2.26, 4.17, 28.79], [-0.21, 4.58, 28.81], [-0.21, 4.58, 26.7], [-2.26, 4.17, 26.67], [-2.26, 4.17, 24.55], [-0.21, 4.58, 24.56], [-0.21, 4.59, 22.39], [-2.26, 4.17, 22.46], [-2.23, 4.14, 20.45], [-0.2, 4.59, 20.19], [-4.89, 7.89, 30.8], [0.08, 2.52, 31.0], [0.08, 2.51, 28.79], [-4.89, 7.89, 28.81], [-4.89, 7.89, 26.7], [0.08, 2.52, 26.67], [0.08, 2.52, 24.55], [-4.89, 7.89, 24.59], [-4.89, 7.89, 22.51], [0.08, 2.51, 22.43], [0.07, 2.51, 20.37], [-4.9, 7.89, 20.43], [-4.31, 3.75, 30.8], [-2.84, 8.31, 31.0], [-2.85, 8.3, 28.79], [-4.31, 3.75, 28.81], [-4.31, 3.76, 26.7], [-2.84, 8.31, 26.67], [-2.84, 8.3, 24.54], [-4.31, 3.76, 24.57], [-4.31, 3.75, 22.42], [-2.84, 8.3, 22.41], [-2.86, 8.24, 20.33], [-4.27, 3.79, 20.25], [-1.97, 2.1, 30.8], [-0.51, 6.65, 31.0], [-0.51, 6.65, 28.79], [-1.97, 2.1, 28.81], [-1.97, 2.1, 26.7], [-0.51, 6.65, 26.67], [-0.51, 6.65, 24.54], [-1.97, 2.1, 24.59], [-1.98, 2.1, 22.51], [-0.51, 6.65, 22.41], [-0.49, 6.71, 20.34], [-1.96, 2.1, 20.43], [-6.65, 5.41, 30.8], [1.83, 5.0, 31.0], [1.83, 5.0, 28.79], [-6.65, 5.41, 28.81], [-6.65, 5.41, 26.7], [1.83, 5.0, 26.67], [1.83, 5.0, 24.55], [-6.65, 5.41, 24.56], [-6.66, 5.4, 22.39], [1.83, 4.99, 22.44], [1.83, 5.0, 20.39], [-6.67, 5.4, 20.19]], "relaxed_positions_A": [[-3.51, 4.96, 7.4], [-1.76, 7.44, 7.71], [-3.51, 7.44, 10.1], [-1.76, 4.96, 9.9], [-3.51, 4.96, 12.64], [-1.75, 7.44, 12.64], [-3.54, 7.44, 15.08], [-1.77, 5.02, 15.07], [-3.54, 4.87, 17.58], [-1.78, 7.39, 17.31], [3.51, 4.96, 7.4], [1.75, 2.48, 7.71], [-0.0, 2.48, 10.1], [-5.26, 4.96, 9.9], [0.0, 0.0, 12.64], [1.75, 2.48, 12.64], [0.01, 2.49, 15.13], [-5.26, 4.89, 15.05], [0.14, 0.23, 17.59], [-5.03, 7.56, 17.53], [-0.0, 4.96, 7.4], [-1.76, 2.48, 7.71], [-0.0, 7.44, 10.1], [1.75, 4.96, 9.9], [0.0, 4.96, 12.64], [-1.75, 2.48, 12.64], [0.03, 7.41, 15.1], [1.78, 4.95, 15.15], [-0.09, 4.77, 17.6], [-1.92, 2.36, 17.53], [-2.56, 6.26, 30.58], [-4.61, 5.85, 30.77], [-4.61, 5.85, 28.56], [-2.56, 6.26, 28.58], [-2.56, 6.26, 26.48], [-4.61, 5.85, 26.45], [-4.62, 5.84, 24.32], [-2.56, 6.26, 24.35], [-2.56, 6.26, 22.22], [-4.61, 5.85, 22.22], [-4.64, 5.9, 20.2], [-2.6, 6.23, 20.04], [-0.22, 4.6, 30.58], [-2.27, 4.19, 30.77], [-2.27, 4.19, 28.56], [-0.22, 4.6, 28.58], [-0.22, 4.61, 26.48], [-2.27, 4.19, 26.45], [-2.26, 4.2, 24.32], [-0.22, 4.61, 24.35], [-0.22, 4.62, 22.21], [-2.27, 4.2, 22.22], [-2.23, 4.15, 20.2], [-0.2, 4.62, 19.93], [-4.9, 7.91, 30.58], [0.07, 2.54, 30.77], [0.07, 2.54, 28.56], [-4.9, 7.91, 28.58], [-4.9, 7.92, 26.48], [0.07, 2.54, 26.45], [0.07, 2.54, 24.32], [-4.9, 7.92, 24.37], [-4.9, 7.92, 22.26], [0.07, 2.54, 22.19], [0.07, 2.53, 20.16], [-4.9, 7.91, 20.17], [-4.32, 3.78, 30.58], [-2.85, 8.33, 30.77], [-2.86, 8.33, 28.56], [-4.32, 3.78, 28.58], [-4.32, 3.78, 26.48], [-2.85, 8.33, 26.45], [-2.85, 8.33, 24.31], [-4.32, 3.78, 24.35], [-4.31, 3.79, 22.21], [-2.85, 8.33, 22.18], [-2.86, 8.26, 20.13], [-4.27, 3.82, 20.0], [-1.98, 2.12, 30.58], [-0.51, 6.67, 30.77], [-0.52, 6.67, 28.56], [-1.98, 2.12, 28.58], [-1.98, 2.12, 26.48], [-0.51, 6.67, 26.45], [-0.52, 6.67, 24.31], [-1.98, 2.12, 24.37], [-1.98, 2.12, 22.26], [-0.51, 6.68, 22.18], [-0.5, 6.74, 20.13], [-1.98, 2.13, 20.19], [-6.66, 5.43, 30.58], [1.83, 5.02, 30.77], [1.82, 5.02, 28.56], [-6.66, 5.43, 28.58], [-6.66, 5.43, 26.48], [1.83, 5.02, 26.45], [1.82, 5.02, 24.32], [-6.66, 5.43, 24.35], [-6.66, 5.42, 22.2], [1.82, 5.02, 22.2], [1.82, 5.02, 20.18], [-6.69, 5.41, 19.94]], "largest_force_eV_per_A": 0.074}, "run_times": ["structure search with the learned potential PET-MAD and D3 (102 atoms): 118 s on 16 vCPUs (AMD EPYC).", "r²SCAN+rVV10 relaxation of a slab in our DFT code, 3 runs (30 to 102 atoms): 38 to 347 s each on 16 vCPUs (AMD EPYC).", "r²SCAN+rVV10 single point of a slab in our DFT code, 3 runs (30 to 102 atoms): 29 to 158 s each on 16 vCPUs (AMD EPYC, Intel Xeon)."]}